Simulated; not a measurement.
{"formula": "Cs2MnU2Te6", "space_group": "C2/m", "property": "orbital make-up of the electronic states", "method": {"name": "r²SCAN+rVV10, with Löwdin's projections of the states", "program": "our DFT code", "known_error": "In our tests on 61 crystals, our DFT code and VASP agreed within 0.05 eV on a centre and 1 point on a share nine times in ten, but another choice of orbitals often changes a share by 10 to 60% of itself, and typically moves a centre by 0.1 eV, or by 0.3 for an early metal's d and 0.7 for a metal's p."}, "notes": ["Our DFT code projects the states on free atoms' orbitals, made orthogonal by Löwdin's method, and our own script averages over energy, so counts and shares are approximate.", "A shell's centre is the mean energy of the middle 80% of its filled states, over all its element's atoms, and its marks are the means around their 10% and 90% points. Its count includes its share of the bonds, so a formally empty shell has one too.", "Energies are from the Fermi level, and states are counted down to −12 eV, or −17 for Cs 5p, U 6d, Te 5s and Te 5p. A shell may have gaps between its marks, so its centre is a mean and needn't be a level. Weight in a distant band can pull a mark far out, and the centre too.", "In reality the 5f states of U are much changed by spin–orbit coupling and by correlation, which are left out, so their figures are only a rough guide.", "Densities of states are of both spins, and are converged to about 5%, except beside narrow peaks and in dips. Those at the Fermi level are averaged over about 0.1 eV, so beside a steep edge they take in its tail.", "The empty d shell of Cs isn't projected on, though those of Ca, Sr and Ba are. So the other atoms' figures take in part of that weight, and can read up to about a fifth higher than they would beside one of those three.", "The rest of the states lies in shells that aren't named, such as most elements' outer s, or in no orbital, as between the atoms. Most metals' empty p shells aren't projected on, so their neighbours' counts and shares take in part of that weight.", "The d shell of U is wide enough to take in part of the neighbours' states, so its weight in the filled states and at the Fermi level can be too high.", "These states are calculated without spin–orbit coupling, which would split Cs 5p and Te 5p.", "The remaining notes are on the crystal's structure and ground state.", "A partly filled 5f shell has several states in r²SCAN, and a calculation can end in one that is up to 0.1 eV per atom above the lowest, with another gap and another ranking of the magnetic orders. In our tests, r²SCAN's volumes for metals with moments on uranium ran from 4% too small to 7% too large.", "Spin–orbit coupling, which is left out, splits the 5f bands of uranium, and DFT can miss strong correlation in them, so the real states at the Fermi level may be quite different.", "r²SCAN+rVV10 can give a metal moments that are too large, or that the real one lacks, and can choose the wrong order."], "caution": "The crystal's structure or ground state is in some doubt; see the notes after the results.", "structure": {"cell": {"a": 7.571, "b": 12.995, "c": 9.416, "beta": 105.74}, "sites": [["Cs", "4g", 0, 0.1705, 0], ["Mn", "2c", 0, 0, 0.5], ["U", "4h", 0, 0.3319, 0.5], ["Te", "4i", 0.2659, 0, 0.3111], ["Te", "8j", 0.2272, 0.1593, 0.6866]], "relaxed_in": "r²SCAN+rVV10", "starting_structure": "a calculated one from the Alexandria database"}, "values": {"filled_shells": {"Cs 5p": {"electrons_per_atom": 6.0, "centre_eV": -9.3, "lower_mark_eV": -9.7, "upper_mark_eV": -9.1}, "Mn 3d": {"electrons_per_atom": 5.4, "centre_eV": -3.56, "lower_mark_eV": -4.0, "upper_mark_eV": -1.8}, "U 6d": {"electrons_per_atom": 2.4, "centre_eV": null, "lower_mark_eV": null, "upper_mark_eV": -1.4}, "U 5f": {"electrons_per_atom": 2.9, "centre_eV": -0.82, "lower_mark_eV": -1.9, "upper_mark_eV": -0.2}, "Te 5s": {"electrons_per_atom": 1.7, "centre_eV": -10.74, "lower_mark_eV": -11.2, "upper_mark_eV": -9.2}, "Te 5p": {"electrons_per_atom": 4.6, "centre_eV": -2.25, "lower_mark_eV": -3.6, "upper_mark_eV": -1.1}}, "states_at_the_fermi_level_per_eV_per_atom": 0.18, "mean_states_per_eV_per_atom_in_ranges_from_the_fermi_level": {"−1.5 to 0 eV": 0.7, "−0.3 to 0 eV": 0.3, "0 to 0.3 eV": 0.25, "0 to 1.5 eV": 0.63}, "shares_at_the_fermi_level_percent": {"U 5f": 74, "Te 5p": 17, "U 6d": 6, "Te 5s": 1, "Mn 3d": 1, "the rest": 2}, "states_at_the_fermi_level_per_eV_per_atom_of_its_element": {"Mn 3d": 0.013, "U 6d": 0.06, "U 5f": 0.72, "Te 5s": 0.004, "Te 5p": 0.054}}, "ground_state": {"method": "r²SCAN+rVV10", "program": "our DFT code", "energy_above_hull_meV_per_atom": 62, "magnetic_order": "antiferromagnetic"}, "notes_on_the_results": {"notes": ["Part of U 6d lies far down, among the s bands, which pull its lower mark down to −10.8 eV, and can pull its centre too, which comes out at −3.53 eV, so neither is given as a value.", "Within 1.5 eV of the Fermi level the density of states, per eV and atom and averaged over about 0.1 eV, is highest (1.90) at the upper end of that range. Within 1.5 eV of the Fermi level it is lowest (0.18) at the Fermi level.", "The remaining notes are on the crystal's structure and ground state.", "The ground state's moments on uranium are the spins alone, without the orbital moments that spin–orbit coupling brings. The real moments on uranium, and their order, may be quite different, and in many such metals they vanish.", "The ground state's bands, in r²SCAN+rVV10, touch or overlap only slightly, and that functional can close a real gap."]}, "run_times": {"this_property": ["Our DFT code, r²SCAN+rVV10 single point with density of states, with its SCF unconverged (44 atoms, 108 k-points, 300-point k-mesh for the density of states, spin-polarised): 14 min on 32 vCPUs (AMD EPYC).", "Our DFT code, r²SCAN+rVV10 single point with density of states (44 atoms, 108 k-points, 300-point k-mesh for the density of states, spin-polarised): 2.5 h on 32 vCPUs (Intel Xeon).", "Together these used 87 vCPU-hours."]}}